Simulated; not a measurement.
{"what": "the O 1s, In 3d and Hf 4f XPS lines at a defect", "defect": "a vacancy of O", "passivant": "2 H", "place": "0.6 Å into the amorphous In₂O₃ from interface 1, amorphous In₂O₃ under amorphous HfO₂", "stack": "amorphous HfO₂ on amorphous In₂O₃", "series": ["XPS lines: 2 H at the O vacancy of amorphous In₂O₃ in a stack of amorphous HfO₂ on amorphous In₂O₃, by its depth at interface 1, amorphous In₂O₃ under amorphous HfO₂"], "model": "The clean cell has 250 atoms and is 11.0 × 11.0 Å in the plane. It repeats 14 Å of amorphous In₂O₃ and 12 Å of amorphous HfO₂, with no vacuum. The periodic stack has 14 Å of amorphous In₂O₃ and 12 Å of amorphous HfO₂, with two abrupt interfaces and no hydrogen. Both glasses were melted and quenched together, with walls to keep their cations from mixing, on the learned potential NEP89, and then annealed on the learned potential PET-MAD, while a restraint kept the layers from polarising along the normal. This one was chosen from 8 that r²SCAN relaxed, by their energies, gaps, built-in fields and odd coordinations. r²SCAN aged it by keeping whichever of 420 local disturbances lowered it without ordering the glass further, and relaxed its atoms and its period at a fixed area. It is one model of many possible local structures.", "method": "XPS binding energies by ΔSCF in VASP 6.6.1, with plane waves to 420 eV and PAW potentials, in the screened hybrid HSE06, the meta-GGA r²SCAN and the GGA PBEsol, each self-consistent. A binding energy is the total energy with one core electron taken from one atom, less the ground state's, with the atoms held. The valence electrons relax about the hole. The hole is spherical and has no spin, and the other core electrons are frozen, so there are no multiplets, spin–orbit splittings, satellites or widths. The structures were relaxed beforehand in our DFT code's HSE06. The runs have the one k-point (¼, ¼, ¼). The electron leaves the cell, and the hole's periodic images are removed by this study's own solution of Komsa and Pasquarello's model, with the layers' calculated optical permittivities. That leaves a lone hole at its nearest interface, with the thick layer on each side going on for ever, and with any layer of under 8.5 Å between them as it is. No layer has free carriers. The defect has the lowest form that a search found near its site, from starts that were built by rule or proposed by learned potentials. It's named as it was built, and its bonds show what it became. Only a few of the added and near atoms have a hole. Most near ones were picked for a bond to an added atom or for the largest change of their potential in our DFT code, so they aren't typical. Each charge has the spin that a search for lower electronic states found in our DFT code, and keeps it with the hole. Of the charges that stayed at the defect, those given are up to three that HSE06 has lowest as the Fermi level crosses the upper half of the gap of amorphous In₂O₃, with the one at its top, and the neutral one of a bare O vacancy. None under −4 was tried, and those over +4 only for some impurities and added protons. The defect's own images are removed by that model too, with static permittivities, and its cell is lined up with the clean stack at the far atoms. The PAW files are H, Hf_sv_GW, In_d and O. VASP's warning from BRMIX comes once, as a charged cell's run starts from neutral atoms' densities, and is harmless there. Where mixing didn't settle, a run went on by direct minimisation, and any error from FEXCP is that first try's.", "known_errors": "Against measurements, this study's HSE06 values (r²SCAN's at metals) were off on average by 0.32 eV (28.4%) in 55 shifts of atoms at interfaces or defects (with the right sign in 50 of the 51 of 0.3 eV or more), 0.33 eV (12.1%) in 16 shifts between layers (with the right sign in 16 of the 16 of 0.3 eV or more) and 0.42 eV (42% of a typical shift of 1 eV) in 38 lines counted from another element's or from a metal's Fermi level. Our marks are 25% with nine right signs in ten for each of the first two groups, and 0.5 eV for the third. By those, the first misses. Without GeO₂'s values, whose miss led us to change Ge's PAW file, the first group was 0.29 eV (26.6%) off, and the first misses. 49 more measured values have no calculated one. A measured peak's assignment to a bonding is itself often inferred, and some were measured on another shell, as Ga's and Ge's 3d. Of the shifts in the first two groups, O's 12 were 0.50 eV (32.1%) off; In's 2 were 0.20 eV (41%) off, too small. As a test of the frozen core, HSE06's shifts between gas molecules were set against all-electron ΔSCF in PySCF: O 1s was, on average over 15 shifts, 0.02 eV (1%) off; In 3d was, in one shift, within 0.01 eV (1%); Hf 4f was, on average over 3 shifts, 0.29 eV (21%) too large. In r²SCAN, a cell of twice the area moved six shifts in three clean stacks by up to 0.04 eV (4% of a shift of 1 eV), and a 4 × 4 mesh of k-points by up to 0.01. A shift between two layers includes this model's interface dipole. Its error can only be judged from the band offsets, which have the functional's own error too. Over this study's defects the size checks average 0.02, 0.03 and 0.07 eV at charges 0, ±1 and ±2 (about 9, 3 and 6% of the initial-state changes), though far-reaching forms have none. At ±3 and ±4, where few have one, the correction for the defect's images averages 0.4 eV (25%). No higher charge has one, so those are the least sure. ", "notes": ["With the defect in charge +4, the passivant has left the vacancy's neighbours, and bonds only to O197 and O220; O220 lies 1.5 Å from its own site in the clean stack; 32 bonds beyond the defect's own atoms have formed or broken, so the changes include a rearrangement of the stack."], "conventions": "A shift is positive where the binding energy is higher, and counts from a layer's mean line in the clean stack: O 1s and In 3d from that of the amorphous In₂O₃ and Hf 4f from that of the amorphous HfO₂. A mean line is that of the layer's regular inner atoms, with their mean initial state and the mean screening of up to three of them. A shift's initial-state part is that of the core's Kohn–Sham level in the ground state, and its final-state part is the rest, which comes from how the hole is screened. Each binding energy is calculated as a difference from the same line in a gas, and put on an absolute scale by the measured O 1s at 539.9 eV in H₂O (as given in Huang, J. Chem. Theory Comput., 20, 7990, 2024). A shift uses no measured value. The valence edge of amorphous In₂O₃ is its bulk's, at the layer's middle in the clean stack, in each functional's own bands, and a crystal's includes spin–orbit coupling. Its distance from this cell's last filled level is our DFT code's, with r²SCAN's for PBEsol. A measurement from the Fermi level is higher by that level's height over the edge. An IAO charge is an atom's charge in our DFT code's intrinsic atomic orbitals, in HSE06, without the hole. Atoms keep their numbers in the clean stack. A depth counts from the plane that divides two layers, which an interface's own atoms can lie on either side of. Interface 1 is amorphous In₂O₃ under amorphous HfO₂. Interface 2 is amorphous In₂O₃ over amorphous HfO₂. Added atoms follow the last. A change is an atom's binding energy with the defect, less its own in the clean stack. Places in Å count from the defect's centre, with z across the layers. In the model of the images the defect is three Gaussian charges of either sign, at that centre and 4 Å above and below it, which add up to its own and are fitted to the far atoms' levels.", "mean_lines_of_the_clean_stack": [{"line": "In 3d", "layer": "amorphous In₂O₃", "inner_atoms": 30, "of_which_a_hole_counts_in_the_mean": 3, "shift_eV": "the zero", "In 3d binding energy from the valence edge of amorphous In₂O₃, less that of gaseous InCl₃ from the vacuum, eV": {"HSE06": -11.24, "r²SCAN": -10.57, "PBEsol": -10.33}, "standard_deviation_of_their_initial_state_shifts_in_PBEsol_eV": 0.19, "slope_of_the_layer's_initial_state_shifts_along_z_in_PBEsol_eV_per_nm": -0.18, "part of the line that is screening by the other layers, in the continuum model, eV": 0.0}, {"line": "O 1s", "layer": "amorphous In₂O₃", "inner_atoms": 43, "of_which_a_hole_counts_in_the_mean": 3, "shift_eV": "the zero", "O 1s binding energy from the valence edge of amorphous In₂O₃, eV": {"HSE06": 527.44, "r²SCAN": 528.15, "PBEsol": 528.51}, "standard_deviation_of_their_initial_state_shifts_in_PBEsol_eV": 0.33, "slope_of_the_layer's_initial_state_shifts_along_z_in_PBEsol_eV_per_nm": -0.18, "part of the line that is screening by the other layers, in the continuum model, eV": 0.0}, {"line": "Hf 4f", "layer": "amorphous HfO₂", "inner_atoms": 21, "of_which_a_hole_counts_in_the_mean": 3, "shift_eV": "the zero", "Hf 4f binding energy from the valence edge of amorphous In₂O₃, less that of gaseous HfF₄ from the vacuum, eV": {"HSE06": -11.4, "r²SCAN": -10.61, "PBEsol": -10.35}, "standard_deviation_of_their_initial_state_shifts_in_PBEsol_eV": 0.19, "slope_of_the_layer's_initial_state_shifts_along_z_in_PBEsol_eV_per_nm": 0.0, "part of the line that is screening by the other layers, in the continuum model, eV": 0.0}, {"line": "O 1s", "layer": "amorphous HfO₂", "inner_atoms": 40, "of_which_a_hole_counts_in_the_mean": 3, "shift_eV": {"HSE06": 0.18, "r²SCAN": 0.19, "PBEsol": 0.23}, "O 1s binding energy from the valence edge of amorphous In₂O₃, eV": {"HSE06": 527.63, "r²SCAN": 528.35, "PBEsol": 528.74}, "standard_deviation_of_their_initial_state_shifts_in_PBEsol_eV": 0.23, "slope_of_the_layer's_initial_state_shifts_along_z_in_PBEsol_eV_per_nm": 0.0, "part of the line that is screening by the other layers, in the continuum model, eV": 0.0}], "the_same_atoms_in_the_clean_stack": [{"atom": "O197", "place": "1.7 Å into the amorphous HfO₂ from interface 1", "bonds_angstrom": {"Hf141": 1.954, "Hf139": 2.016, "Hf166": 2.635}, "bond_angles_degrees": [93, 118, 146], "iao_charge": -0.74, "O 1s shift, eV": {"HSE06": -0.47, "r²SCAN": -0.43, "PBEsol": -0.38}, "parts_of_PBEsol's_shift_eV": {"initial_state": -0.76, "final_state": 0.38}}, {"atom": "O220", "place": "2.9 Å into the amorphous In₂O₃ from interface 1", "bonds_angstrom": {"In3": 2.048, "In21": 2.128, "In12": 2.181}, "bond_angles_degrees": [103, 118, 128], "iao_charge": -0.84, "O 1s shift, eV": {"HSE06": -0.75, "r²SCAN": -0.72, "PBEsol": -0.67}, "parts_of_PBEsol's_shift_eV": {"initial_state": -0.69, "final_state": 0.02}}, {"atom": "In3", "place": "2.3 Å into the amorphous In₂O₃ from interface 1", "bonds_angstrom": {"O220": 2.048, "O237": 2.075, "O217": 2.076, "O120": 2.145, "O185": 2.34}, "iao_charge": 1.24, "In 3d shift, eV": {"HSE06": -0.21, "r²SCAN": -0.21, "PBEsol": -0.15}, "parts_of_PBEsol's_shift_eV": {"initial_state": -0.2, "final_state": 0.05}}, {"atom": "Hf139", "place": "0.6 Å into the amorphous HfO₂ from interface 1", "bonds_angstrom": {"O197": 2.016, "O237": 2.072, "O107": 2.103, "O113": 2.15, "O243": 2.191, "O224": 2.245}, "iao_charge": 1.65, "Hf 4f shift, eV": {"HSE06": -0.08, "r²SCAN": -0.1, "PBEsol": -0.09}, "parts_of_PBEsol's_shift_eV": {"initial_state": -0.04, "final_state": -0.05}}], "with_the_defect": [{"charge": "+4", "net_spin_moment_mu_B": 0, "Fermi levels at which our DFT code's HSE06 has it lowest of the charges that stayed at the defect, in eV over the valence edge of amorphous In₂O₃ where that layer comes nearest, in a gap of 2.04 eV": [0.0, 2.04], "place": "0.3 Å into the amorphous In₂O₃ from interface 1", "new_bonds_angstrom": {"In13–O174": 2.1, "In31–O185": 2.05, "In33–O184": 2.23, "In42–O209": 2.28, "O59–Hf141": 2.02, "O93–Hf147": 2.1, "O95–Hf134": 2.2, "O103–Hf161": 2.79, "O118–Hf165": 2.17, "Hf134–O172": 2.33, "Hf138–O227": 2.5, "Hf139–O250": 2.04, "Hf147–O183": 2.22, "Hf149–O219": 2.19, "Hf164–O238": 2.09, "Hf168–O228": 2.82, "Hf168–O244": 2.35, "O197–H251": 0.99, "O220–H252": 0.98}, "broken_bonds_angstrom": {"In13–O90": 3.09, "In21–O220": 3.96, "In24–O174": 3.34, "In34–O86": 2.73, "In42–O81": 3.02, "In47–O185": 3.53, "O59–Hf164": 3.67, "O93–Hf149": 3.06, "O102–Hf147": 3.48, "O113–Hf142": 3.54, "O118–Hf154": 3.3, "Hf134–O183": 3.42, "Hf135–O238": 2.99, "Hf141–O250": 3.2, "Hf147–O185": 3.82, "Hf166–O197": 2.95, "Hf168–O172": 3.41}, "atoms_with_a_hole": [{"atom": "O197", "which": "bonded to the added H", "place": "1.7 Å into the amorphous HfO₂ from interface 1", "bonds_angstrom": {"H251": 0.989, "Hf141": 2.059, "Hf139": 2.122}, "bond_angles_degrees": [108, 110, 123], "iao_charge": -0.75, "O 1s shift, eV": {"HSE06": 2.14, "r²SCAN": 2.13, "PBEsol": 1.98}, "parts_of_PBEsol's_shift_eV": {"initial_state": 0.87, "final_state": 1.11}, "change_eV": {"HSE06": 2.61, "r²SCAN": 2.56, "PBEsol": 2.36}, "parts_of_PBEsol's_change_eV": {"initial_state": 1.62, "final_state": 0.74}}, {"atom": "O220", "which": "bonded to the added H", "place": "2.9 Å into the amorphous In₂O₃ from interface 1", "bonds_angstrom": {"H252": 0.982, "In3": 2.049, "In12": 2.148}, "bond_angles_degrees": [101, 108, 151], "iao_charge": -0.76, "O 1s shift, eV": {"HSE06": 2.21, "r²SCAN": 2.17, "PBEsol": 1.96}, "parts_of_PBEsol's_shift_eV": {"initial_state": 1.08, "final_state": 0.88}, "change_eV": {"HSE06": 2.95, "r²SCAN": 2.89, "PBEsol": 2.63}, "parts_of_PBEsol's_change_eV": {"initial_state": 1.77, "final_state": 0.86}}, {"atom": "In3", "which": "3.6 Å from the defect's centre", "place": "2.7 Å into the amorphous In₂O₃ from interface 1", "bonds_angstrom": {"O217": 2.017, "O185": 2.044, "O220": 2.049, "O120": 2.057}, "iao_charge": 1.28, "In 3d shift, eV": {"HSE06": 0.69, "r²SCAN": 0.64, "PBEsol": 0.65}, "parts_of_PBEsol's_shift_eV": {"initial_state": 0.61, "final_state": 0.04}, "change_eV": {"HSE06": 0.9, "r²SCAN": 0.85, "PBEsol": 0.8}, "parts_of_PBEsol's_change_eV": {"initial_state": 0.81, "final_state": -0.01}}, {"atom": "Hf139", "which": "1.9 Å from the defect's centre", "place": "0.4 Å into the amorphous HfO₂ from interface 1", "bonds_angstrom": {"O250": 2.037, "O107": 2.04, "O113": 2.062, "O243": 2.098, "O197": 2.122, "O224": 2.326}, "iao_charge": 1.62, "Hf 4f shift, eV": {"HSE06": 0.68, "r²SCAN": 0.64, "PBEsol": 0.58}, "parts_of_PBEsol's_shift_eV": {"initial_state": 0.61, "final_state": -0.03}, "change_eV": {"HSE06": 0.77, "r²SCAN": 0.73, "PBEsol": 0.67}, "parts_of_PBEsol's_change_eV": {"initial_state": 0.65, "final_state": 0.02}}], "near_atoms_angstrom": {"O107": [1.42, -0.57, -0.63], "Hf139": [0.46, -1.72, 0.76], "O224": [-0.28, 0.12, 1.96], "In31": [-2.05, 0.89, 1.01], "O191": [-0.51, 2.33, 0.63], "H252": [-0.53, 0.64, -2.34], "O220": [-0.64, -0.32, -2.54], "O113": [-1.07, -2.79, -0.11], "O197": [2.07, -1.22, 2.05], "Hf145": [0.76, 2.1, 2.24], "H251": [1.79, -0.46, 2.61], "O185": [-3.17, 0.34, -0.61], "In12": [1.32, -1.17, -2.75], "O173": [-0.66, 2.43, -2.55], "O68": [2.82, 1.8, 1.3], "In3": [-2.68, -0.52, -2.4], "O204": [1.98, 0.92, 3.51], "Hf166": [4.07, 0.79, 2.88], "Hf141": [3.04, -2.62, 3.21], "In30": [-1.72, 2.04, -4.41], "O59": [2.21, -1.75, 4.83]}, "PBEsol's initial-state changes of the near atoms' lines, with no hole, eV": {"O107 1s": 0.92, "Hf139 4f": 0.65, "O224 1s": 1.07, "In31 3d": 0.76, "O191 1s": 0.73, "O220 1s": 1.77, "O113 1s": 0.54, "O197 1s": 1.62, "Hf145 4f": 0.46, "O185 1s": 0.39, "In12 3d": 0.6, "O173 1s": 0.7, "O68 1s": 0.78, "In3 3d": 0.81, "O204 1s": 0.69, "Hf166 4f": 0.44, "Hf141 4f": 0.41, "In30 3d": 0.49, "O59 1s": 0.21}}], "agreement_of_the_functionals_on_the_changes": {"margin": 0.1, "all methods": {"on_each_atom's_sign": {"agree": 4, "disagree": 0}, "on_each_pair's_order": {"agree": 6, "disagree": 0}}, "r²SCAN against HSE06": {"on_each_atom's_sign": {"agree": 4, "disagree": 0}, "on_each_pair's_order": {"agree": 6, "disagree": 0}, "mean_difference": -0.05, "mean_absolute_difference_as_percent_of_the_mean_size": 2.8, "mean_absolute_difference_in_changes_between_atoms_as_percent_of_their_mean_size": 0.7}, "PBEsol against HSE06": {"on_each_atom's_sign": {"agree": 4, "disagree": 0}, "on_each_pair's_order": {"agree": 6, "disagree": 0}, "mean_difference": -0.193, "mean_absolute_difference_as_percent_of_the_mean_size": 10.7, "mean_absolute_difference_in_changes_between_atoms_as_percent_of_their_mean_size": 9.8}}, "median minutes for one hole on 32 CPUs, with each functional starting from the last one's orbitals": {"PBEsol": 7.2, "r²SCAN": 6.3, "HSE06": 48.7}, "run_times": ["single points of the ground state in VASP, in PBEsol, then r²SCAN, then HSE06, 2 runs (250 to 251 atoms): 4,498 to 4,957 s each on 32 vCPUs (AMD EPYC, Intel Xeon).", "single points with a core hole in VASP, in PBEsol, then r²SCAN, then HSE06, 20 runs (250 to 251 atoms): 2,867 to 7,631 s each on 32 vCPUs (AMD EPYC, Intel Xeon)."]}